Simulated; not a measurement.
{"series": "The ions of HfMe₂₋ₙFₙ, in the gas", "what_changes": "the number of Me ligands that F replaces, n", "about": "These values are gathered from the members' own records, and the series may have further members that aren't given here. A pair of members is compared in the methods that have both. The methods disagree on it if two put it in opposite orders, each by more than any stated margin, and it's otherwise too close to tell if one is within that margin. Signs are counted likewise. A percentage is null where the mean size is within the margin. Agreement between methods doesn't show that they're right.", "quantities": [{"quantity": "the vertical ionisation energy, in eV", "methods_and_checks": ["Single points in PySCF, in a triple-zeta basis with diffuse functions (quadruple zeta for CCSD(T)), on ωB97X-D3(BJ) structures, with a shared spin–orbit shift and, unless the value is vertical, zero-point energy. A member may never have been made. The check that follows covers only the members that are marked as within it. On 24 measured vertical ionisation energies of transition metals' compounds (d⁰ and d¹⁰ halides and oxides, metallocenes and two carbonyls), ωB97M-V is off by a mean of 0.22 eV (2.3%), which passes the limit of 5% that was set beforehand, as do its trends."], "members": [{"member": "HfMe2", "ωB97M-V": 6.67, "PBE0-D3(BJ)": 6.52, "r²SCAN-D4": 6.53, "B2GP-PLYP-D3(BJ)": 6.57, "CCSD(T)": 6.8}, {"member": "HfMeF", "ωB97M-V": 7.21, "PBE0-D3(BJ)": 6.99, "r²SCAN-D4": 7.04, "B2GP-PLYP-D3(BJ)": 7.11, "CCSD(T)": 7.31}, {"member": "HfF2", "ωB97M-V": 8.05, "PBE0-D3(BJ)": 7.84, "r²SCAN-D4": 7.84, "B2GP-PLYP-D3(BJ)": 7.94, "CCSD(T)": 8.1}], "agreement": {"margin": 0.05, "all methods": {"on_each_member's_sign": {"agree": 3, "disagree": 0}, "on_each_pair's_order": {"agree": 3, "disagree": 0}}, "PBE0-D3(BJ) against ωB97M-V": {"on_each_member's_sign": {"agree": 3, "disagree": 0}, "on_each_pair's_order": {"agree": 3, "disagree": 0}, "mean_difference": -0.193, "mean_absolute_difference_as_percent_of_the_mean_size": 2.6, "mean_absolute_difference_in_changes_between_members_as_percent_of_their_mean_size": 5.1}, "r²SCAN-D4 against ωB97M-V": {"on_each_member's_sign": {"agree": 3, "disagree": 0}, "on_each_pair's_order": {"agree": 3, "disagree": 0}, "mean_difference": -0.173, "mean_absolute_difference_as_percent_of_the_mean_size": 2.4, "mean_absolute_difference_in_changes_between_members_as_percent_of_their_mean_size": 5.1}, "B2GP-PLYP-D3(BJ) against ωB97M-V": {"on_each_member's_sign": {"agree": 3, "disagree": 0}, "on_each_pair's_order": {"agree": 3, "disagree": 0}, "mean_difference": -0.103, "mean_absolute_difference_as_percent_of_the_mean_size": 1.4, "mean_absolute_difference_in_changes_between_members_as_percent_of_their_mean_size": 0.7}, "CCSD(T) against ωB97M-V": {"on_each_member's_sign": {"agree": 3, "disagree": 0}, "on_each_pair's_order": {"agree": 3, "disagree": 0}, "mean_difference": 0.0933, "mean_absolute_difference_as_percent_of_the_mean_size": 1.3, "mean_absolute_difference_in_changes_between_members_as_percent_of_their_mean_size": 5.8}}}, {"quantity": "the adiabatic ionisation energy, in eV", "methods_and_checks": ["Single points in PySCF, in a triple-zeta basis with diffuse functions (quadruple zeta for CCSD(T)), on ωB97X-D3(BJ) structures, with a shared spin–orbit shift and, unless the value is vertical, zero-point energy. A member may never have been made. Each ion has the lowest form that any start reached. Other isomers weren't searched for, and may lie lower. The check that follows covers only the members that are marked as within it. On 23 measured adiabatic ionisation energies of transition metals' compounds (small oxides, carbonyls, Cp compounds and three monofluorides), ωB97M-V is off by a mean of 0.22 eV (2.9%), which passes the limit of 5% that was set beforehand, as do its trends."], "members": [{"member": "HfMe2", "ωB97M-V": 6.45, "PBE0-D3(BJ)": 6.26, "r²SCAN-D4": 6.23, "B2GP-PLYP-D3(BJ)": 6.34, "CCSD(T)": 6.6}, {"member": "HfMeF", "ωB97M-V": 7.0, "PBE0-D3(BJ)": 6.75, "r²SCAN-D4": 6.76, "B2GP-PLYP-D3(BJ)": 6.9, "CCSD(T)": 7.13}, {"member": "HfF2", "ωB97M-V": 7.78, "PBE0-D3(BJ)": 7.52, "r²SCAN-D4": 7.48, "B2GP-PLYP-D3(BJ)": 7.68, "CCSD(T)": 7.86}], "agreement": {"margin": 0.05, "all methods": {"on_each_member's_sign": {"agree": 3, "disagree": 0}, "on_each_pair's_order": {"agree": 3, "disagree": 0}}, "PBE0-D3(BJ) against ωB97M-V": {"on_each_member's_sign": {"agree": 3, "disagree": 0}, "on_each_pair's_order": {"agree": 3, "disagree": 0}, "mean_difference": -0.233, "mean_absolute_difference_as_percent_of_the_mean_size": 3.3, "mean_absolute_difference_in_changes_between_members_as_percent_of_their_mean_size": 5.3}, "r²SCAN-D4 against ωB97M-V": {"on_each_member's_sign": {"agree": 3, "disagree": 0}, "on_each_pair's_order": {"agree": 3, "disagree": 0}, "mean_difference": -0.253, "mean_absolute_difference_as_percent_of_the_mean_size": 3.6, "mean_absolute_difference_in_changes_between_members_as_percent_of_their_mean_size": 6.0}, "B2GP-PLYP-D3(BJ) against ωB97M-V": {"on_each_member's_sign": {"agree": 3, "disagree": 0}, "on_each_pair's_order": {"agree": 3, "disagree": 0}, "mean_difference": -0.103, "mean_absolute_difference_as_percent_of_the_mean_size": 1.5, "mean_absolute_difference_in_changes_between_members_as_percent_of_their_mean_size": 0.8}, "CCSD(T) against ωB97M-V": {"on_each_member's_sign": {"agree": 3, "disagree": 0}, "on_each_pair's_order": {"agree": 3, "disagree": 0}, "mean_difference": 0.12, "mean_absolute_difference_as_percent_of_the_mean_size": 1.7, "mean_absolute_difference_in_changes_between_members_as_percent_of_their_mean_size": 5.3}}}, {"quantity": "the adiabatic electron affinity, in eV"}, {"quantity": "the peak of the total cross section for ionisation by electrons, in Å²", "methods_and_checks": ["The binary-encounter-Bethe (BEB) model, on PySCF's Hartree–Fock orbitals with its threshold moved to DFT's ionisation energy, or on G₀W₀'s levels from ωB97X-D3(BJ). Both have core potentials beyond Ne. On 1 measured peak cross section of a transition metal's compound, BEB on Hartree–Fock's levels is off by 0.30 Å² (2.0%), but that is too few to judge."], "members": [{"member": "HfMe2", "BEB on Hartree–Fock's levels": 12.1, "BEB on G₀W₀'s levels": 13.4}, {"member": "HfMeF", "BEB on Hartree–Fock's levels": 8.99, "BEB on G₀W₀'s levels": 10.0}, {"member": "HfF2", "BEB on Hartree–Fock's levels": 6.18, "BEB on G₀W₀'s levels": 7.18}], "agreement": {"BEB on G₀W₀'s levels against BEB on Hartree–Fock's levels": {"on_each_member's_sign": {"agree": 3, "disagree": 0}, "on_each_pair's_order": {"agree": 3, "disagree": 0}, "mean_difference": 1.1, "mean_absolute_difference_as_percent_of_the_mean_size": 12.1, "mean_absolute_difference_in_changes_between_members_as_percent_of_their_mean_size": 5.1}}}, {"quantity": "the mean static electronic polarisability, in Å³", "methods_and_checks": ["ωB97M-V without its VV10 term, in PySCF, with all electrons in x2c-TZVPPall and diffuse functions. The polarisability is the electronic part alone, from the dipole in small static fields. The check that follows covers only the members that are marked as within it. On 16 measured polarisabilities (of hydrides, halides, three metallocenes and OsO4), ωB97M-V is off by a mean of 0.31 Å³ (3.6%), which passes the limit of 6% that was set beforehand, as do its trends."], "members": [{"member": "HfMe2", "ωB97M-V": 15.6}, {"member": "HfMeF", "ωB97M-V": 12.8}, {"member": "HfF2", "ωB97M-V": 9.96}]}]}